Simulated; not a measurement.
{"material": "Pd₂In with Au on 2 of 16 Pd sites", "family": "alloyed compounds of solder joints and wire bonds", "design": {"compound": "Pd2In", "pad_additive": "Au", "pad_percent": 10, "solder_additive": "none", "solder_percent": 50}, "formula": "Pd7AuIn4", "started_from": "a structure of the plain compound from a list of calculated crystals, which a learned potential may have relaxed", "space_group_of_that_start": "Pnma", "method": "r²SCAN, at 0 K, with the cell and atoms relaxed and without spin–orbit coupling", "check_against_measurements": {"summary": "For plain compounds the change of volume passed its check against diffraction, where differences between two missed by 1.6 percentage points (root mean square, 106 crystals), or 2.1 for those of Fe and Co (19). So did an additive's effect on it in alloys without Fe or Co, missing by 0.8 in 10 series. The heat was compared with calorimetry on 52 crystals, and on 11 additions, whose effects it missed by 3.7 kJ for each mole of atoms, against a bar of 2.5, and the energy above rivals is unchecked.", "properties": {"change of volume": {"bar": "missed, with an error in an additive's effect of 1.01 percentage points in alloys with Fe or Co, the only ones that missed, against a bar of 1 and 1.7 for predicting no change", "least_change_taken_as_resolved": "2.2 percentage points"}, "heat of reaction": {"bar": "missed, with an error in a change of 11 kJ for each mole of atoms, against a bar of 8 and 27 for predicting no change", "least_change_taken_as_resolved": "11.1 kJ/mol of atoms"}}}, "warnings": "The compound is in the lowest of the ordered structures that were tried, which isn't always the one that is known, and it may form only when hot or under pressure. Most measured compounds of Cu, Ni, Fe and Co give out more heat than is calculated, so a positive heat needn't mean that one doesn't form. The rivals are the elements and a list of binary compounds, calculated in the same way, with no solid solutions or ternary compounds. Phonons aren't tested.", "volume_change_on_forming_from_the_solid_elements_percent": -11.41, "heat_of_formation_kJ_per_mole_of_atoms": -52.52, "energy_above_its_rivals_kJ_per_mole_of_atoms": -0.77, "rivals_lowest_mixture_by_shares_of_the_atoms": {"Au": 0.083, "Pd2In": 0.25, "Pd5In3": 0.667}, "largest_move_of_an_atom_on_relaxing_angstrom": 0.12, "largest_strain_of_the_cells_shape_percent": 1.4, "passes_the_test_of_stability": true, "test_of_stability": "On relaxing, no atom moves by over 0.6 Å and the cell's shape strains by at most 12%. The crystal also lies at most 5 kJ for each mole of atoms above its rivals, or, if the compound without additives already lies above its own rivals, at most 5 kJ more than that.", "volume_cubic_angstrom_per_atom": 16.764, "density_g_per_cm3": 11.566, "structure_before_relaxing": {"cell_angstrom": [[5.7047, 0.0, 0.0], [0.0, 4.2396, 0.0], [0.0, 0.0, 8.3493]], "symbols": ["In", "In", "In", "In", "Au", "Pd", "Pd", "Pd", "Pd", "Pd", "Pd", "Pd"], "fractional_positions": [[0.67616, 0.0, 0.89997], [0.32384, 0.5, 0.10003], [0.17616, 0.0, 0.60003], [0.82384, 0.5, 0.39997], [0.57176, 0.0, 0.23078], [0.42824, 0.5, 0.76922], [0.07176, 0.0, 0.26922], [0.92824, 0.5, 0.73078], [0.8441, 0.5, 0.07283], [0.1559, 0.0, 0.92717], [0.3441, 0.5, 0.42717], [0.6559, 0.0, 0.57283]]}, "structure_after_relaxing": {"cell_angstrom": [[5.6614, 0.0, 0.0618], [0.0, 4.2523, 0.0], [0.0902, 0.0, 8.3573]], "symbols": ["In", "In", "In", "In", "Au", "Pd", "Pd", "Pd", "Pd", "Pd", "Pd", "Pd"], "fractional_positions": [[0.67157, 0.0, 0.89431], [0.30639, 0.5, 0.09474], [0.18234, 0.0, 0.60131], [0.84163, 0.5, 0.40686], [0.57664, 0.0, 0.23581], [0.42672, 0.5, 0.76978], [0.07637, 0.0, 0.27134], [0.92778, 0.5, 0.73089], [0.82812, 0.5, 0.07314], [0.14665, 0.0, 0.92498], [0.3535, 0.5, 0.42529], [0.66229, 0.0, 0.57155]]}, "additives_sites": "One ordered arrangement, the lowest that the learned potential PET-MAD found on relaxing candidates. It also gave the starting volume.", "unused_percentage": "Where the design's additive is \"none\", nothing is added, and the percentage beside it has no effect.", "run_times": ["search of arrangements with the learned potential PET-MAD (24 atoms): 34 s on 16 vCPUs (Intel Xeon).", "r²SCAN relaxation of the cell, 2 runs (12 atoms): 160 to 470 s each on 16 vCPUs (Intel Xeon).", "r²SCAN bands in the DFT code (12 atoms): 78 s on 16 vCPUs (Intel Xeon)."]}